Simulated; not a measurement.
{"formula": "ErAgSn", "space_group": "P6_3mc", "property": "optical response and colour of a metal", "method": {"name": "r²SCAN", "program": "our DFT code", "known_error": "In our tests on 21 metals, its reflectance near 633 nm missed the measured one by 4 percentage points in the median, but by 19 to 28 in copper, TiN and AuAl₂, and in an earlier test by 38 in VN."}, "notes": ["The spectrum is that of independent particles, without local fields or spin–orbit coupling. The free electrons' damping isn't calculated, but taken as 0.1 eV. The transitions between bands are smeared by 0.1 eV, and their lifetimes, which would smooth peaks and dips, are left out.", "A reflectance is a flat surface's at normal incidence, and the colour is that of its mirror reflection in daylight. They and ε are means over polarisations. The film is free-standing and has that mean ε, and the sunlight is AM1.5G. The sphere is far smaller than the wavelength, and a value for a range is a mean over photon energy. The dip is the lowest clear local minimum from 390 to 750 nm, and its place is only rough.", "r²SCAN puts the filled d bands of Ag too high, so any transitions from them begin too low, in a true metal by some tenths of an eV. The 4f electrons of Er are held in the core, so every transition from or to them is missing.", "The lowest plasmon is taken as the first energy at which ε₁ rises through zero with an ε₂ under 2, or under 5 if that zero is sharp. The strongest peak of energy loss can lie far higher. Over 8 eV ε₁ often grazes zero, so the plasmon can be many eV wide, and another zero could have counted. Its energy hasn't been tested against measurement.", "The remaining notes are on the crystal's structure and ground state.", "Er is calculated as trivalent, with its 4f electrons held in the core, so their moment and levels are left out. Its PAW file is pslibrary's, regenerated with an added f projector that was set by agreement with VASP.", "The ground state's values with spin–orbit coupling are our DFT code's without it, plus the changes that VASP finds in r²SCAN, since our DFT code can't add it with our PAW files that hold 4f electrons in the core."], "caution": "The crystal's structure or ground state is in some doubt; see the notes after the results.", "values": {"unscreened_plasma_energy_of_free_electrons_eV": 2.02, "least_unscreened_plasma_energy_over_polarisations_eV": 1.4, "polarisation_of_plasmon_and_onset": "across c", "lowest_plasmon_eV": 13.19, "interband_onset_eV": null, "reflectance_percent": {"450 nm": 48, "550 nm": 56, "633 nm": 58, "650 nm": 57}, "permittivity_at_633_nm": {"ε1": 15, "ε2": 34}, "dip_in_reflectance": {"wavelength_nm": 400, "reflectance_percent": 44}, "interband_ε2": {"0.5 eV": 4.3, "0.75 eV": 3.8, "1 eV": 20, "1.25 eV": 15, "1.5 eV": 13, "2 eV": 33, "3 eV": 13, "5 eV": 7.8}, "colour_CIELAB": {"L*": 80, "a*": -1, "b*": 8, "C*": 8}, "sunlight_absorbed_by_an_opaque_piece_percent": 50, "daylight_through_a_10_nm_film_percent": 17, "width_of_hyperbolic_range_eV": 0.01, "absorption_of_a_small_sphere_in_water_um2_per_um3": {"400 to 700 nm": 13, "700 to 1350 nm": 2.7}, "mean_interband_ε2_from_800_to_2500_nm": 11}, "structure": {"cell": {"a": 4.673, "c": 7.358}, "sites": [["Er", "2a", 0, 0, 0], ["Ag", "2b", "1/3", "2/3", 0.1802], ["Sn", "2b", "1/3", "2/3", 0.7794]], "relaxed_in": "r²SCAN", "starting_structure": "a calculated one from the Materials Project"}, "ground_state": {"method": "r²SCAN", "program": "our DFT code", "energy_above_hull_meV_per_atom": 0, "magnetic_order_without_4f_moments": "none"}, "notes_on_the_results": {"notes": ["The free electrons' plasma energy is 2.02 eV (2.3 across c and 1.4 along c). The plasmon is given for light polarised across c, where the crystal conducts best. That polarisation's ε₁ first rises through zero at 0.43 eV, but with an ε₂ of 12 that is too damped to count as a plasmon. The lowest zero that is sharp, or has little loss, is the plasmon at 13.19 eV.", "Up to 8 eV, the mean ε₂ of the transitions between bands has local peaks of 19 at 1.0 eV, 33 at 2.0 eV and 16 at 3.8 eV. For light polarised across c, the ε₂ of the transitions between bands is already over 1 at 0.3 eV, the lowest energy that is looked at, so no onset is given. A clear window, in which it stays under 1 just above the plasmon, is looked for only where the plasmon lies under 5 eV.", "The absorption of a small sphere of it in water has no strong, clear peak between 0.5 and 5 eV, but rises to 70 μm² per μm³ by 5 eV. The sphere's plasmon needs ε₁ near −3.5 and a small ε₂.", "From 2.30 eV to 3.05 eV, ε₁ is negative for one polarisation and positive for another, and that is the widest of several such stretches. But to count as hyperbolic it has to be larger in size than ε₂ in both, and no such range is 0.05 eV wide. Within that stretch it comes nearest at 2.81 eV, where ε is 3.5 + 13i across c and −3.8 + 14i along c.", "The remaining notes are on the crystal's structure and ground state.", "Learned potentials relaxed some other structures of this formula and put them higher, and DFT didn't calculate them, so one may still be lower."]}, "run_times": {"this_property": ["Our DFT code, r²SCAN single point with independent-particle optics (6 atoms, 486 k-points, 50 empty bands): 16 min on 4 vCPUs (AMD EPYC)."]}}